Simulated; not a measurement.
{"reaction": "Ge(tBu)Cl3 → GeCl3 + tBu", "what": "Loss of tBu from (tert-butyl)trichlorogermane as a radical, in the gas", "ligands": {"tBu": "tert-butyl"}, "about": "Each species is calculated as one uncharged molecule in vacuum, in its lowest form found, whatever its form in a real solid, liquid or vapour. Molecules are chosen to fill series, and some have never been made.", "series": ["Loss of tBu from M(tBu)Cl3 as a radical, in the gas", "Loss of X from GeCl3X as a radical, in the gas", "Loss of tBu from Ge(tBu)Z3 as a radical, in the gas"], "method": {"program": "The DFT code, in Gaussian basis sets, with all electrons and scalar relativity (X2C).", "structures": "Shapes, conformers and spins were searched with the learned potential OrbMol-v2. The lowest few of each spin were then relaxed in PBE0-D3(BJ), which also gave the harmonic vibrations. That used x2c-TZVPPall on C and H, and the energies' basis on other atoms.", "energies": "Single points on those structures, each with a search for lower electronic states, in x2c-TZVPPall (quadruple zeta from K on) with added diffuse functions, and with no counterpoise correction. Open shells are unrestricted, and so is a singlet where that lowers it. Each species has the spin that is lowest in ωB97M-V, which is the main method. ωB97M(2) is a double hybrid.", "CCSD(T)": "On restricted Hartree–Fock orbitals, in x2c-TZVPPall, plus MP2's change on going to x2c-QZVPPall with added diffuse functions. Hf to Hg instead have cc-pwCVTZ-PP and cc-pwCVQZ-PP, with core potentials. The valence is correlated, with any shells just under it, and the rest is frozen. It isn't extrapolated to a complete basis.", "thermal_terms": "An ideal gas at 1 bar, of rigid rotors with PBE0-D3(BJ)'s unscaled harmonic vibrations. The entropy of modes under about 100 cm⁻¹ is damped by Grimme's formula. Only one conformer counts, so entropies and free energies of floppy molecules are rough. All the methods share these terms, and the spin–orbit shift.", "charges_and_bond_orders": "Intrinsic charges and spin populations come from the DFT code's own form of intrinsic atomic orbitals, and bond orders are Wiberg–Mayer indices in similar orbitals.", "spin_orbit_coupling": "Only degenerate radicals' first-order lowering is counted, from their PBE0 orbitals, or for a free atom from the DFT code's built-in PBE atom."}, "check_against_measurements": "On 36 measured main-group bond enthalpies (nearly all to H, halogens or alkyls, and none of them to Ga or In), ωB97M-V is off by a mean of 10 kJ/mol (3.1%), and passes the marks that were set beforehand. Its changes between like molecules are 18% off, and 40 of the 40 clear ones have the right sign. The other methods' mean errors are PBE0-D3(BJ) 4.7% on 39, r²SCAN-D4 5.4% on 39, ωB97M(2) 3.3%, CCSD(T) 3.3% on 38. Cases that the two ωB97M functionals were probably fitted to don't count for those.", "check_of_the_search": "Of 139 random reactions that were searched again, with 2.5 times the effort and other random starts, 0 of 263 species and 2 of 32 saddles came out over 4 kJ/mol lower. The largest fall in a barrier was 41 kJ/mol (13%). The reaction enthalpies moved by a mean of 0.1 kJ/mol (0.04%). That leaves out 1 whose repeat hadn't ended.", "products_less_reactants": {"enthalpy_at_298_K_kJ_per_mol": {"ωB97M-V": 303.9, "PBE0-D3(BJ)": 287.7, "r²SCAN-D4": 269.7, "ωB97M(2)": 319.5, "CCSD(T)": 321.2}, "agreement": "The 5 values agree on its sign. They span 51 kJ/mol, or 17% of ωB97M-V's.", "its_parts_kJ_per_mol": {"ωB97M-V electronic energy": 316.2, "spin–orbit shift": 0.0, "PBE0-D3(BJ) zero-point energy": -15.0, "heating to 298 K": 2.7}, "PBE0-D3(BJ)_entropy_at_298_K_J_per_mol_K": 210, "ωB97M-V_Gibbs_energy_at_1_bar_kJ_per_mol": {"298 K": 241, "500 K": 198, "700 K": 156}, "D3(BJ)_dispersion's_part_of_PBE0's_value_kJ_per_mol": 21.9}, "the_broken_bond_in_PBE0-D3(BJ)": {"ligand": "tBu", "distances_Å": {"Ge–C": 1.963}, "bond_order": 0.81, "relaxed_force_constant_N_per_m": 224, "ligand's_intrinsic_charge_e": -0.09, "ligand's_Bader_charge_e": -0.16, "electronic_energy_to_part_the_unrelaxed_fragments_kJ_per_mol": 326, "their_relaxation_afterwards_kJ_per_mol": {"the rest": -1, "the ligand": -26}}, "ceilings_on_the_rate": {"method": "A rough ceiling, as no path was searched: the equilibrium constant, times the rate at which the two products would rejoin if every collision of hard spheres 5 Å across did so, and at most kT/h. A barrier to rejoining, a change of spin or the need to line up makes the real rate lower, perhaps by powers of ten. It's the forward rate alone, in the high-pressure limit, so a small molecule at a reactor's pressure can be far slower, and a surface far faster. The rates aren't checked against measurements, and an error of 10 kJ/mol changes one 8-fold at 300 °C. The methods share their entropies, whose error can be tenfold too, and isn't in the spread.", "200 °C": {"log10_of_the_rate_per_s": {"ωB97M-V": -12.7, "PBE0-D3(BJ)": -11.0, "r²SCAN-D4": -9.0, "ωB97M(2)": -14.5, "CCSD(T)": -14.7}, "spread_across_methods_in_powers_of_ten": 5.7, "in_ωB97M-V": {"set_by": "the products' parting", "ΔH_kJ_per_mol": 302, "log10_of_the_prefactor_of_exp(−ΔH/RT)_per_s": 20.6}}, "300 °C": {"log10_of_the_rate_per_s": {"ωB97M-V": -6.9, "PBE0-D3(BJ)": -5.4, "r²SCAN-D4": -3.8, "ωB97M(2)": -8.3, "CCSD(T)": -8.5}, "spread_across_methods_in_powers_of_ten": 4.7, "in_ωB97M-V": {"set_by": "the products' parting", "ΔH_kJ_per_mol": 301, "log10_of_the_prefactor_of_exp(−ΔH/RT)_per_s": 20.5}}, "400 °C": {"log10_of_the_rate_per_s": {"ωB97M-V": -2.8, "PBE0-D3(BJ)": -1.6, "r²SCAN-D4": -0.2, "ωB97M(2)": -4.0, "CCSD(T)": -4.2}, "spread_across_methods_in_powers_of_ten": 4.0, "in_ωB97M-V": {"set_by": "the products' parting", "ΔH_kJ_per_mol": 300, "log10_of_the_prefactor_of_exp(−ΔH/RT)_per_s": 20.4}}}, "species": [{"species": "Ge(tBu)Cl3", "name": "(tert-butyl)trichlorogermane", "formula": "C4H9Cl3Ge", "spin": "singlet", "starts_relaxed": {"by the learned potential": 16, "by DFT, until clearly higher": 1}, "in_PBE0-D3(BJ)": {"bonds_to_the_centre": [{"ligand": "tBu", "count": 1, "distances_Å": {"Ge–C": 1.963}, "bond_order": 0.81, "relaxed_force_constant_N_per_m": 224, "ligand's_intrinsic_charge_e": -0.09}, {"ligand": "Cl", "count": 3, "distances_Å": {"Ge–Cl": 2.142}, "bond_order": 0.87, "relaxed_force_constant_N_per_m": 243, "ligand's_intrinsic_charge_e": -0.3}], "angles_degrees": {"C–Ge–Cl": [112], "Cl–Ge–Cl": [107]}, "centre's_charge_e": {"intrinsic": 0.99, "Bader": 1.8}, "dipole_moment_D": 3.42, "highest_filled_level_eV": -8.45, "orbital_gap_eV": 7.13, "zero_point_energy_kJ_per_mol": 330.8, "entropy_at_298_K_J_per_mol_K": 439, "strongest_harmonic_infrared_bands_[cm⁻¹,km/mol]": [[397, 39], [428, 174], [1207, 42], [3037, 61], [3110, 36]], "atoms_Å": "Ge 0.000 0.000 0.000; C 1.409 -0.781 -2.318; C 1.702 -0.147 -0.966; C 2.629 -1.022 -0.134; C 2.263 1.259 -1.125; H 0.724 -0.173 -2.912; H 0.982 -1.780 -2.214; H 2.345 -0.873 -2.878; H 2.223 -2.025 0.007; H 2.825 -0.587 0.848; H 3.587 -1.119 -0.654; H 2.452 1.733 -0.160; H 1.593 1.901 -1.700; H 3.215 1.203 -1.662; Cl -1.414 1.216 -1.053; Cl 0.254 0.875 1.939; Cl -0.917 -1.914 0.293"}}, {"species": "GeCl3", "name": "germanium trichloride", "formula": "Cl3Ge", "spin": "doublet", "⟨S²⟩_in_ωB97M-V": 0.754, "starts_relaxed": {"by the learned potential": 16, "by DFT, until clearly higher": 3}, "in_PBE0-D3(BJ)": {"bonds_to_the_centre": [{"ligand": "Cl", "count": 3, "distances_Å": {"Ge–Cl": 2.149}, "bond_order": 0.96, "relaxed_force_constant_N_per_m": 230, "ligand's_intrinsic_charge_e": -0.26}], "angles_degrees": {"Cl–Ge–Cl": [109]}, "centre's_charge_e": {"intrinsic": 0.78, "Bader": 1.49}, "centre's_intrinsic_spin_population": 0.59, "dipole_moment_D": 1.15, "highest_filled_level_eV": -7.64, "orbital_gap_eV": 2.95, "zero_point_energy_kJ_per_mol": 9.8, "entropy_at_298_K_J_per_mol_K": 336, "strongest_harmonic_infrared_bands_[cm⁻¹,km/mol]": [[128, 3], [162, 4], [379, 9], [418, 183]], "atoms_Å": "Ge 0.000 0.000 0.000; Cl 1.586 -1.138 -0.899; Cl 0.638 2.044 0.179; Cl -0.378 -0.783 1.965"}}, {"species": "tBu", "name": "tert-butyl radical", "formula": "C4H9", "smiles": "C[C](C)C", "spin": "doublet", "⟨S²⟩_in_ωB97M-V": 0.754}], "run_times": ["search over shapes, conformers and spins, with the learned potential OrbMol-v2, 3 runs (4 to 17 atoms): 9 to 51 s each on 4 vCPUs (AMD EPYC).", "PBE0-D3(BJ) relaxations and vibrations, in the DFT code (17 atoms): 209 s on 8 vCPUs (AMD EPYC).", "single points in four functionals, with PBE0's charges and bond orders, in the DFT code (17 atoms): 96 s on 8 vCPUs (AMD EPYC).", "PBE0-D3(BJ) relaxations and vibrations, in the DFT code, 2 runs (4 to 13 atoms): 42 to 241 s each on 4 vCPUs (AMD EPYC).", "single points in four functionals, with PBE0's charges and bond orders, in the DFT code, 2 runs (4 to 13 atoms): 39 to 41 s each on 4 vCPUs (AMD EPYC).", "CCSD(T) in a triple-zeta basis, and MP2 in a quadruple-zeta one, in the DFT code (17 atoms): 474 s on 16 vCPUs (AMD EPYC).", "CCSD(T) in a triple-zeta basis, and MP2 in a quadruple-zeta one, in the DFT code, 2 runs (4 to 13 atoms): 48 to 83 s each on 8 vCPUs (AMD EPYC).", "PBE0-D3(BJ) single points of the two unrelaxed fragments, in the DFT code (4 atoms): 6 s on 4 vCPUs (AMD EPYC)."]}